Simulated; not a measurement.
{"formula": "Co2MnS4", "space_group": "Fd-3m", "property": "lattice thermal conductivity", "of": {"temperature_K": 600}, "method": {"name": "the phonons' Boltzmann equation with three-phonon, four-phonon and isotope scattering but none by spins, and wave-like tunnelling between branches, on forces from r²SCAN", "program": "The DFT code, phono3py 4.13 and FourPhonon 1.3, with our own scripts for the force constants", "known_error": "In our test of r²SCAN near 300 K on 44 crystals that are bonded in three dimensions, it lay typically 13% above single crystals' measured values and 50% above polycrystals', and one in ten was off by a factor of 2. None of those was a metal or a magnet, or held hydrogen."}, "notes": ["The conductivity is a mean over directions, for the perfect lattice as it is at 0 K, whether or not that survives to this temperature.", "The force constants were fitted to the forces in 44 randomly displaced supercells, with Born charges found by perturbation theory with PBEsol+U, on the crystal as relaxed in that, with a U of 3.32 eV on Co and 3.9 eV on Mn.", "The forces are those of the antiferromagnetic state that was calculated, at 0 K. Heat that the spins carry is left out, and so is their scattering of phonons. That scattering would lower the lattice's part, above all where the spins are disordered. In our test at 300 K, MnF₂, MnO and MnTe, and NiO and Fe₂O₃ with a U, came out at 0.7 to 1.4 times their measured conductivities, but Cr₂O₃ at 3.4 times.", "The strongest bonds set the cubic forces' share, which says little of a loosely held atom.", "The carriers' medians are weighted by the heat that each mode carries, and that of the free path needn't be the product of the other two. These medians follow whichever modes still carry the heat, so more scattering can raise them.", "Branches are counted from the lowest at each wavevector.", "The phonons' mesh has 729 wavevectors, and a listed mode's share of the heat is that of all its equivalent wavevectors together. The modes nearest Γ also stand for the longer waves that the mesh misses, so their shares, and those of the lowest frequencies, depend on the mesh.", "Tunnelling between branches is in the conductivity, and is left out of the shares of the heat and of the medians.", "The crystal is taken as perfectly ordered, and any mixing of its elements on one kind of site, as in a solid solution, would usually lower the conductivity, and greatly if their masses differ widely.", "The heat capacity and the diffusivity too are the vibrations' alone.", "Wavevectors q are in the reciprocal axes of the conventional cell.", "The remaining notes are on the crystal's structure and ground state.", "r²SCAN can choose the wrong magnetic order, or give one to a crystal that really has none."], "caution": "The crystal's structure or ground state is in some doubt; see the notes after the results.", "values": {"conductivity_W_per_m_K": 11, "isotopically_pure_conductivity_W_per_m_K": 11, "conductivity_in_100_nm_grains_W_per_m_K": 6.8, "frequency_below_which_heat_is_carried_in_100_nm_grains_cm-1": {"50%": 92, "90%": 228}, "percent_of_heat_by_the_lowest_three_branches_in_100_nm_grains": 68, "lattice_thermal_diffusivity_mm2_per_s": 4.4, "isochoric_heat_capacity_MJ_per_m3_K": 2.49, "heat_carriers": {"median_free_path_nm": 50, "median_speed_km_per_s": 3.2, "median_lifetime_ps": 15, "percent_of_heat_capacity_that_carries_half_the_heat": 1.3}, "frequency_below_which_heat_is_carried_cm-1": {"50%": 77, "90%": 199}, "percent_of_heat_by_frequency_cm-1": {"0 to 25": 6, "25 to 50": 23, "50 to 75": 18, "75 to 100": 27, "100 to 125": 7, "125 to 150": 3, "150 to 175": 3, "175 to 200": 4, "200 to 225": 3, "225 to 250": 3, "over 250": 4}, "percent_of_heat_by_branch": {"1": 23, "2": 29, "3": 27, "4": 1, "5": 3, "6": 1, "7 to 42": 16}, "modes_that_carry_the_most_heat": [{"branch": 3, "at": "q = (1/9, 1/9, 1/9)", "equivalent_wavevectors": 8, "frequency_cm-1": 42, "speed_km_per_s": 6.2, "lifetime_ps": 50, "percent_of_heat": 6.9}, {"branch": 3, "at": "q = (1/3, 1/9, 1/9)", "equivalent_wavevectors": 24, "frequency_cm-1": 77, "speed_km_per_s": 5.7, "lifetime_ps": 17, "percent_of_heat": 4.0}, {"branch": 3, "at": "q = (2/9, 2/9, 0)", "equivalent_wavevectors": 12, "frequency_cm-1": 66, "speed_km_per_s": 5.8, "lifetime_ps": 24, "percent_of_heat": 3.3}, {"branch": 3, "at": "q = (2/9, 0, 0)", "equivalent_wavevectors": 6, "frequency_cm-1": 46, "speed_km_per_s": 5.9, "lifetime_ps": 35, "percent_of_heat": 3.0}, {"branch": 1, "at": "q = (1/9, 1/9, 1/9)", "equivalent_wavevectors": 8, "frequency_cm-1": 22, "speed_km_per_s": 3.2, "lifetime_ps": 79, "percent_of_heat": 2.8}, {"branch": 2, "at": "q = (1/9, 1/9, 1/9)", "equivalent_wavevectors": 8, "frequency_cm-1": 22, "speed_km_per_s": 3.2, "lifetime_ps": 79, "percent_of_heat": 2.8}, {"branch": 2, "at": "q = (1/3, 1/9, 1/9)", "equivalent_wavevectors": 24, "frequency_cm-1": 43, "speed_km_per_s": 3.2, "lifetime_ps": 31, "percent_of_heat": 2.5}, {"branch": 1, "at": "q = (1/3, 1/9, 1/9)", "equivalent_wavevectors": 24, "frequency_cm-1": 43, "speed_km_per_s": 3.4, "lifetime_ps": 26, "percent_of_heat": 2.4}], "heat_capacity_weighted_anharmonic_linewidth_percent_of_frequency": 1.0, "cubic_forces_at_classical_thermal_displacements_percent_of_harmonic": 22, "four_phonon_percent_of_heat_carrying_phonons_scattering": 7, "tunnelling_percent_of_conductivity": 4}, "structure": {"origin_choice": 2, "cell": {"a": 9.64}, "sites": [["Co", "16c", 0, 0, 0], ["Mn", "8b", 0.375, 0.375, 0.375], ["S", "32e", 0.2347, 0.2347, 0.2347]], "relaxed_in": "r²SCAN", "starting_structure": "a guess, made by putting other elements into another crystal's structure, and relaxing or resizing it with learned potentials"}, "ground_state": {"method": "r²SCAN", "program": "dft", "energy_above_hull_meV_per_atom": 11, "magnetic_order": "antiferromagnetic"}, "notes_on_the_results": {"notes": ["The conductivity would be 9% higher without four-phonon scattering, and 1% lower in the relaxation-time approximation.", "Our own correction for the longest sound waves, which phono3py's mesh samples poorly, gives 10% of the conductivity.", "The grains' walls are taken to scatter every phonon. The conductivity in grains includes 0.41 W/(m K) of tunnelling, which was calculated again with the walls' scattering added to the modes' widths.", "Tunnelling isn't calculated again for the mean values without four-phonon scattering and with one isotope of each element, but is held at 0.41 W/(m K).", "By the fitted force constants, the lowest optical mode at Γ is 147 cm⁻¹, with 80% of its kinetic energy on Mn and 20% on S; and the lowest mode of the waves that double the cell, at L, is 76 cm⁻¹, moving the atoms mostly across the wavevector, with 44% of its kinetic energy on S, 39% on Co and 17% on Mn. A mode can be low because its atoms are heavy, so these shares needn't show which atom is held most loosely.", "A separate calculation of its harmonic spectrum, by frozen waves, found no imaginary mode at its own wavevectors.", "The remaining notes are on the crystal's structure and ground state.", "Without a U, the gap in r²SCAN of a compound with moments on an open d shell can be several times too narrow."]}, "run_times": {"this_property": ["Drawing of randomly displaced supercells: 1 s on 4 vCPUs (AMD EPYC).", "r²SCAN single point, 48 runs (spin-polarised): from 16 s (42 atoms, 9 k-points) to 1.8 min (70 atoms, 16 k-points) on 16 vCPUs (AMD EPYC), summing to 36 min.", "PBEsol+U single point, 2 runs (14 atoms, spin-polarised): 9 s (4×4×4 k-mesh) and 15 s (6×6×6 k-mesh) on 4 vCPUs (AMD EPYC).", "PBEsol+U relaxation (14 atoms, 5×5×5 k-mesh, spin-polarised, 4 steps): 17 s on 4 vCPUs (AMD EPYC).", "PBEsol+U single point with band energies, 2 runs (14 atoms, 6×6×6 k-mesh, spin-polarised): 18 s (bands at 10 k-points) and 21 s (bands at 30 k-points) on 4 vCPUs (AMD EPYC).", "PBEsol+U DFPT permittivity and Born charges with their ground state (14 atoms, 5×5×5 k-mesh, further k-points of its own for the field's response, spin-polarised): 40 s on 16 vCPUs (AMD EPYC).", "phono3py and FourPhonon, phonon Boltzmann transport with three-phonon scattering and randomly sampled four-phonon processes, after a fit of force constants to given forces (14 atoms, 729 three-phonon q-points): 96 s on 16 vCPUs (AMD EPYC).", "Together these used 10 vCPU-hours."]}}